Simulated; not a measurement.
{"formula": "Mg2GeSiN4", "space_group": "Pmn2_1", "property": "point defect", "of": {"defect": "Sb on Ge's site"}, "method": {"name": "r²SCAN supercell at one k-point, searched from several starting structures in PBEsol, corrected for its size, and set against HSE06's band edges", "program": "VASP 6.6.1, with our DFT code for the band edges and the permittivity, and pydefect 0.10.1 for the correction", "known_error": "Twenty donors' levels were 0.15 eV from measured ones on average, but the seven deeper than 0.1 eV were 0.4 off and the worst 1.4; formation energies were 0.5 eV off for Schottky and Frenkel pairs, nearly all in halides, and a like calculation of neutral oxygen vacancies was 0.8 eV off."}, "notes": ["Charges from +1 to −1 were calculated, in a supercell of 64 atoms whose images lie 9.8 Å apart. There, at one mean-value k-point, away from Γ, VASP relaxed eleven defect structures with PBEsol, and then, with r²SCAN, the best at each charge that the defect held. A relaxation stops, often at its first step in the second functional, once it is predicted to gain under 4 meV more in the first or 8 meV in the second, and that gain is counted. One that runs out of steps may have up to 50 meV left. The size correction (after Kumagai and Oba) uses a static permittivity of 7.2 to 9.1 by axis.", "The remaining notes are on the crystal's structure and ground state.", "The gap in r²SCAN is typically 20 to 30% too narrow, by our tests."], "caution": "Some of these results are doubtful; see the notes after them.", "values": {"host_band_gap_eV": 3.97, "stable_charges": [1, 0, -1], "transition_levels": [{"charges": "+1/0", "above_valence_band_eV": 2.89, "below_conduction_band_eV": 1.08}, {"charges": "0/-1", "above_valence_band_eV": 3.23, "below_conduction_band_eV": 0.73}], "formation_energy_with_fermi_level_at_valence_band_top_eV": {"+1": 0.14, "0": 3.03, "-1": 6.27}, "formation_energy_with_fermi_level_in_mid_gap_eV": 2.13, "growth_for_these_energies": {"favours_the_defect": "most", "chemical_potentials_from_elements_at_0_K_eV": {"Sb": -0.12, "Ge": 0.0}, "in_equilibrium_with": ["the phases into which the crystal would decompose, in its place", "elemental Ge", "N₂ gas at 1000 K and 1 bar", "solid MgGeN₂ from the Materials Project", "solid Mg₃SbN from the Materials Project"]}, "unpaired_electrons": {"+1": 0, "0": 1, "-1": 0}, "capture_of_a_carrier": {"charge_before": 0, "captures": "hole", "zero_phonon_line_eV": 2.89, "relaxation_energy_eV": 1.23, "mean_phonon_energy_meV": 67, "huang_rhys_factor": 18.4, "classical_barrier_to_nonradiative_capture_eV": 0.56, "emission_peak_if_radiative_eV": 1.66, "emission_width_at_300_K_eV": 0.73}}, "structure": {"cell": {"a": 6.137, "b": 5.701, "c": 5.083}, "sites": [["Mg", "4b", 0.2497, 0.1688, 0], ["Ge", "2a", 0, 0.3494, 0.4904], ["Si", "2a", 0, 0.657, 0.99], ["N", "2a", 0, 0.377, 0.1261], ["N", "2a", 0, 0.6393, 0.6487], ["N", "4b", 0.2395, 0.8121, 0.0858]], "relaxed_in": "r²SCAN", "starting_structure": "a calculated one from the Alexandria database"}, "ground_state": {"method": "r²SCAN", "program": "our DFT code", "energy_above_hull_meV_per_atom": 55, "magnetic_order": "none"}, "notes_on_the_results": {"notes": ["Aligned by the mean electrostatic potential, HSE06's valence-band top lies 0.70 eV below r²SCAN's, and its conduction-band bottom 0.18 eV above r²SCAN's, whose gap is 3.09 eV with the supercell's settings. Unless it is said below, a deep level stays put while those edges move, so its depth changes by that edge's shift.", "At a charge of +1, it has 4 N at 1.96 to 2.01 Å, where Ge had 4 N at 1.84 to 1.91 Å. At a charge of 0, with one unpaired electron and 75% of the atoms' spin on two N and one Sb, it has 4 N at 2.03 to 2.13 Å, where Ge had 4 N at 1.84 to 1.91 Å. At a charge of −1, it has 4 N at 2.10 to 2.23 Å, where Ge had 4 N at 1.84 to 1.91 Å, and lies 0.4 Å off the site.", "These energies put the crystal 55 meV per atom above its competing phases of other formulas, so it is taken as level with them, which narrows the chemical potentials' range or fixes them.", "At a charge of 0 the defect can capture a hole from the valence-band top, which frees 2.89 eV. The atoms then move, by 2.9 amu^½ Å in mass-weighted distance, and give 1.23 eV to phonons, so the emission peaks at 1.66 eV. Of that relaxation, 0.22 eV is the correction for the cell's size, mostly for the ions' polarisation beyond it. The motion and its forces are only those within the cell. By the forces that set off that motion, the phonons' mean energy is 67 meV, and so the Huang–Rhys factor is 18. That makes the band 0.67 eV wide at half its height in the cold, and 0.73 eV at 300 K. The two states' parabolas cross 0.56 eV up, which is the classical barrier to capture without light. Any error in HSE06's gap passes into these energies. Stiff modes rule the phonons' mean energy, so the Huang–Rhys factor is a lower bound. The hole is taken from its band's edge, though by this method it first traps itself in this crystal, by perhaps 0.25 eV, which would lower the zero-phonon line by as much. In our tests in GaN, this method's emission peaks were 0.15 to 0.9 eV too low.", "N₂ is taken as no richer than at 1000 K and 1 bar, and all else is at 0 K. No growth is in equilibrium with so unstable a crystal. Its own atoms' chemical potentials are on average 0.05 eV higher than those that are used, and one element's may be many times that, which would shift the formation energies, but not the levels.", "Only the nearest neighbours are listed, so longer bonds may be left out. HSE06 often makes so wide a gap too narrow, by a few tenths of an eV or, in the widest, by over 2 eV, so levels may lie further from one edge or both than is given, and one just inside the true gap may be missed. The edges' error also passes into the formation energies of charged states, and of those with a shallow or localised carrier."]}, "run_times": {"this_property": ["Our DFT code, r²SCAN single point (16 atoms, 54 k-points): 10 s on 4 vCPUs (Intel Xeon 6975P-C).", "Our DFT code, HSE06 single point (16 atoms, 36 k-points): 36 s on 16 vCPUs (Intel Xeon).", "Our DFT code, r²SCAN single point with band energies (16 atoms, 108 k-points, bands at 4 k-points): 10 s on 4 vCPUs (AMD EPYC 9R45).", "Our DFT code, r²SCAN DFPT Γ-point phonons, permittivity and Born charges with their ground state (16 atoms, 54 k-points, further k-points of its own for the field's response): 78 s on 4 vCPUs (AMD EPYC 9R45).", "pydefect, finite-size charge corrections, 12 runs: 2 to 3 s each on 4 vCPUs, summing to 27 s.", "Its runs, timed or not, include those on the perfect crystal, and any on an element, but not those behind its hull of competing phases."]}}